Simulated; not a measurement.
{"formula": "DyAgSb2", "space_group": "P4/nmm", "property": "Bader charges", "method": {"name": "r²SCAN, with Bader's analysis of the density", "program": "our DFT code", "known_error": "In our tests on ten compounds of lanthanides with 4f in the core, our DFT code's charge on the lanthanide was 0.03 to 0.08 e higher than VASP's, and no other element's differed by more."}, "notes": ["Sites are numbered by element in the order of the structure's list, and are given only where an element's atoms differ by 0.05 e or more.", "A Bader charge is not an oxidation state: in a salt it's usually smaller, and in an alloy it also counts how the atoms share the space.", "Our own script averages the atoms' charges, and gives any maximum of the density on a bond between two like atoms of a non-metal or metalloid to those atoms.", "Electrons between the atoms, as in an electride, count as an atom's unless the density has a maximum there.", "The values leave out spin–orbit coupling.", "The remaining notes are on the crystal's structure and ground state.", "Dy is calculated as trivalent, with its 4f electrons held in the core, so their moment and levels are left out. Its PAW file is pslibrary's, regenerated with an added f projector that was set by agreement with VASP.", "The ground state's values with spin–orbit coupling are our DFT code's without it, plus the changes that VASP finds in r²SCAN, since our DFT code can't add it with our PAW files that hold 4f electrons in the core."], "values": {"mean_charges_e": {"Dy": 1.6, "Ag": -0.14, "Sb": -0.73}, "charges_of_unlike_sites_e": {"Sb1": -0.57, "Sb2": -0.88}, "mean_basin_volumes_Å3": {"Dy": 17.9, "Ag": 20.0, "Sb": 29.8}}, "structure": {"origin_choice": 2, "cell": {"a": 4.283, "c": 10.641}, "sites": [["Dy", "2c", 0.25, 0.25, 0.2675], ["Ag", "2a", 0.75, 0.25, 0], ["Sb", "2b", 0.75, 0.25, 0.5], ["Sb", "2c", 0.25, 0.25, 0.8185]], "relaxed_in": "r²SCAN", "starting_structure": "a measured one from the Crystallography Open Database"}, "ground_state": {"method": "r²SCAN", "program": "our DFT code", "energy_above_hull_meV_per_atom": 0, "magnetic_order_without_4f_moments": "none"}, "run_times": {"this_property": ["Our DFT code, r²SCAN single point with Bader charges (8 atoms, 432 k-points): 22 s on 4 vCPUs (AMD EPYC)."]}}